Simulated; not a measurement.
{"formula": "SmScO3", "space_group": "Pnma", "property": "relaxed structure and ground state", "method": {"name": "rev-vdW-DF2", "program": "VASP 6.6.1", "in_general": "The crystal is relaxed with density functional theory in VASP, a plane-wave PAW code, using rev-vdW-DF2, a nonlocal van der Waals functional, with spin. DFT starts from a learned potential's guess (PET-MAD or PET-OMat) where that lies near the starting structure, and from the starting structure too where the guess goes far. A few collinear magnetic orders are tried wherever a moment survives, and the relaxation keeps the starting symmetry unless such an order lowers it. All this is at 0 K, for perfectly ordered crystals, without zero-point energy, spin–orbit coupling or a Hubbard U. VASP gives the energies, forces and stresses, and our own optimiser moves the atoms and the cell, with the stress corrected for the finite cutoff.", "caveats": ["Holding 4f in the core can leave false steps in formation energy against La and Lu, which keep it in the valence. We haven't measured them in rev-vdW-DF2. A frozen 4f shell overstates the lanthanides' contraction. In our r²SCAN tests against measured cells, insulators' volumes were typically 2% too large with Pr or Nd and 1 to 2% too small with Dy to Tm, against 0.5% too large with Y, La or Lu.", "Our PAW files hold the 4f electrons of Sm in the core, as those of a trivalent ion, so its 4f moments and levels are left out unless a method treats that shell by name."]}, "notes": ["Sm is calculated as trivalent, with its 4f electrons held in the core, so their moment and levels are left out.", "Holding 4f in the core can leave false steps in formation energy against La and Lu, which keep it in the valence. We haven't measured them in rev-vdW-DF2. A frozen 4f shell overstates the lanthanides' contraction. In our r²SCAN tests against measured cells, insulators' volumes were typically 2% too large with Pr or Nd and 1 to 2% too small with Dy to Tm, against 0.5% too large with Y, La or Lu."], "structure": {"cell": {"a": 5.78, "b": 7.962, "c": 5.515}, "sites": [["Sm", "4c", 0.0607, 0.25, 0.4827], ["Sc", "4a", 0, 0, 0], ["O", "4c", 0.4546, 0.25, 0.6164], ["O", "8d", 0.1971, 0.5609, 0.6949]], "relaxed_in": "rev-vdW-DF2", "starting_structure": "a measured one from the Crystallography Open Database", "before_relaxation": {"space_group": "Pnma", "cell": {"a": 5.762, "b": 7.967, "c": 5.534}, "sites": [["Sm", "4c", 0.0569, 0.25, 0.4854], ["Sc", "4a", 0, 0, 0], ["O", "4c", 0.4512, 0.25, 0.6118], ["O", "8d", 0.1944, 0.5606, 0.6986]]}}, "values": {"volume_Å3_per_atom": 12.69, "density_g_per_cm3": 6.37, "formation_energy_eV_per_atom": -3.714, "band_gap_eV": 4.41, "least_direct_gap_eV": 4.41, "magnetic_order_without_4f_moments": "none"}, "measured": ["Measured at an unlisted temperature: a = 5.762 Å, b = 7.967 Å and c = 5.534 Å (Liferovich and Mitchell, Journal of Solid State Chemistry 177, 2188, 2004; COD 1532830). The relaxed volume is 0.1% smaller. In the measured cell, the relaxed fractional coordinates put every atom within 0.04 Å of its measured place."], "notes_on_the_results": {"notes": ["Relaxed SmScO₃: space group Pnma, 20 atoms in the primitive cell, 12.69 Å³ per atom, 6.37 g/cm³", "Neighbours: Sm has 8 O at 2.29 to 2.85 Å [1 more O at 3.36 Å]. Sc has 6 O (2 at 2.09 and 4 at 2.11 Å) [ScO₆ octahedron]. O1 has 2 Sc at 2.11 Å and 2 Sm at 2.29 and 2.39 Å. O2 has 2 Sc at 2.09 and 2.11 Å (144° apart) and 3 Sm (1 at 2.33, 1 at 2.60 and 1 at 2.85 Å). The shortest Sm–Sc distance is 3.23 Å, Sm–Sm 3.87 Å and Sc–Sc 3.98 Å.", "Formation energy: −3.714 eV per atom, from rhombohedral Sm (space group R-3m), hcp Sc (space group P6_3/mmc) and O₂ molecules.", "Magnetism: no moments survive from a start with parallel spins. Sm's 4f moment is left out, since its 4f electrons are held in the core.", "Band gap (rev-vdW-DF2): 4.41 eV, direct, at Γ."]}, "run_times": {"this_calculation": ["VASP, rev-vdW-DF2 single point, 2 runs (20 atoms): 78 s (24 k-points, spin-polarised, light settings) and 85 s (90 k-points) on 32 vCPUs (AMD EPYC).", "The learned potential PET-OMat, finite-difference Hessian to precondition DFT's relaxation (20 atoms): 12 s on 4 vCPUs (Intel Xeon).", "VASP, rev-vdW-DF2 relaxation (20 atoms, 24 k-points, 3 steps): 2.5 min on 32 vCPUs (AMD EPYC).", "VASP, rev-vdW-DF2 single point with band energies (20 atoms, 36 k-points, bands at 75 k-points): 3.6 min on 32 vCPUs (AMD EPYC).", "Together these used 4.7 vCPU-hours."]}}